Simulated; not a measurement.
{"material": "Si₀.₆₂₅Ge₀.₃₇₅/Ge on Si₀.₂₅Ge₀.₇₅(001)", "family": "junctions of silicon, germanium and tin", "design": {"substrate": "Si0.25Ge0.75", "face": "001", "first": "Si0.625Ge0.375", "second": "Ge"}, "junction": "Si₀.₆₂₅Ge₀.₃₇₅/Ge on Si₀.₂₅Ge₀.₇₅(001)", "substrate": "Si0.25Ge0.75", "face": "001", "method": "VASP. Each layer is strained to the substrate's lattice and relaxed in r²SCAN+rVV10. Its band edges are HSE06's, plus the shift that spin–orbit coupling gives the valence edge in r²SCAN. A superlattice of the two, relaxed in r²SCAN, lines them up. An alloy's conduction edge is the centre of its lowest unfolded valley. Its valence edge comes from the centre of its cell's three top levels, split again by the standard three-band formula, with its parents' calculated splitting under this strain and the cell's own strength of spin–orbit coupling.", "check_against_measurements": {"summary": "Against 19 measured junctions on (001), the barrier for holes missed by 0.10 eV on average, which passed narrowly. Most were measured by only one laboratory each, 17 have pure silicon as one side, and only three differ in tin, by up to 10%. The four barriers for electrons all join silicon to alloys with at most 35% germanium, so those in germanium-rich or tin alloys are unchecked, as are junctions of germanium with its tin alloys, the (110) face and the gaps.", "properties": {"barrier for holes": {"bar": "met", "least_change_taken_as_resolved": "0.2 eV"}, "barrier for electrons": {"bar": "missed, with only four measured junctions against the six needed, though those were 0.05 eV off on average", "least_change_taken_as_resolved": "0.2 eV"}}}, "limits": "The atoms are at rest and the interfaces abrupt. Each layer is taken as coherent and uniform, whether or not it could be grown so. This method's gaps are mostly too small, by up to about 0.3 eV in cubic III–V compounds, 0.5 in cubic II–VI ones and 0.9 in ZnO, so it can close a narrow gap that is really open. Against the centre of the top levels in cells of 256 atoms, in r²SCAN without spin–orbit coupling, an alloy's valence edge was mostly within 0.04 eV, but up to 0.12 too low in alloys of very unlike anions, whose highest, partly localised level lay up to 0.18 above it. The small cell also mixes the valleys, so the conduction edge can lie 0.3 eV above the cell's lowest level, and is then uncertain by about 0.1.", "definition": "A barrier is the step in energy that a carrier meets in passing from the first layer into the second, as the mean of the superlattice's two interfaces. For electrons it is the second layer's conduction edge less the first's, and for holes the first layer's valence edge less the second's.", "barriers_eV": {"HSE06": {"electrons": 0.415, "holes": -0.398}, "HSE06 with spin–orbit coupling": {"electrons": 0.415, "holes": -0.477}}, "alignment_as_calculated": "of type II, with electrons in the first layer and holes in the second, whose edges lie 0.29 eV apart", "first_layer": {"material": "Si0.625Ge0.375", "cell": "one special quasirandom structure of 32 atoms", "unstrained_a_by_Vegards_law_A": 5.514, "mean_strain_in_plane_percent": 1.49, "strain_along_growth_axis_percent": -1.35, "mean_tensile_stress_in_plane_GPa": 2.7, "mean_bond_lengths_A": {"Ge–Ge": 2.45, "Si–Ge": 2.409, "Si–Si": 2.374}, "band_gap_eV": {"HSE06": 0.783, "HSE06 with spin–orbit coupling": 0.765}, "HSE06_valleys_above_conduction_edge_eV": {"Δ": [0.29, 0.28, 0.0], "X": [0.39, 0.36, 0.16], "L": [0.65, 0.66, 0.65, 0.65], "Γ": [1.78]}, "splitting_of_top_two_valence_bands_from_its_parents_under_this_strain_eV": 0.161, "small_cells_own_highest_level_above_the_valence_edge_eV": 0.002, "structure_before_relaxing": {"cell_A": [[7.914, 0.0, 0.0], [0.0, 7.914, 0.0], [0.0, 0.0, 10.876]], "symbols": ["Si", "Si", "Si", "Si", "Si", "Si", "Si", "Ge", "Si", "Si", "Si", "Si", "Si", "Si", "Ge", "Ge", "Ge", "Si", "Si", "Si", "Ge", "Si", "Ge", "Ge", "Ge", "Ge", "Ge", "Si", "Ge", "Ge", "Si", "Si"], "positions_A": [[0.0, 0.0, 0.68], [1.978, 0.0, 2.039], [1.978, 1.978, 3.399], [0.0, 1.978, 4.758], [0.0, 0.0, 6.118], [1.978, 0.0, 7.477], [1.978, 1.978, 8.837], [0.0, 1.978, 10.196], [0.0, 3.957, 0.68], [1.978, 3.957, 2.039], [1.978, 5.935, 3.399], [0.0, 5.935, 4.758], [0.0, 3.957, 6.118], [1.978, 3.957, 7.477], [1.978, 5.935, 8.837], [0.0, 5.935, 10.196], [3.957, 0.0, 0.68], [5.935, 0.0, 2.039], [5.935, 1.978, 3.399], [3.957, 1.978, 4.758], [3.957, 0.0, 6.118], [5.935, 0.0, 7.477], [5.935, 1.978, 8.837], [3.957, 1.978, 10.196], [3.957, 3.957, 0.68], [5.935, 3.957, 2.039], [5.935, 5.935, 3.399], [3.957, 5.935, 4.758], [3.957, 3.957, 6.118], [5.935, 3.957, 7.477], [5.935, 5.935, 8.837], [3.957, 5.935, 10.196]]}, "structure_after_relaxing": {"cell_A": [[7.914, 0.0, 0.0], [0.0, 7.914, 0.0], [0.0, 0.0, 10.879]], "symbols": ["Si", "Si", "Si", "Si", "Si", "Si", "Si", "Ge", "Si", "Si", "Si", "Si", "Si", "Si", "Ge", "Ge", "Ge", "Si", "Si", "Si", "Ge", "Si", "Ge", "Ge", "Ge", "Ge", "Ge", "Si", "Ge", "Ge", "Si", "Si"], "positions_A": [[0.008, 0.004, 0.734], [1.953, -0.007, 2.077], [1.968, 1.974, 3.399], [0.004, 1.97, 4.765], [0.008, -0.002, 6.116], [1.952, 0.024, 7.463], [1.963, 1.974, 8.792], [0.038, 1.972, 10.228], [0.029, 3.955, 0.706], [1.954, 3.964, 2.075], [1.964, 5.94, 3.406], [0.037, 5.941, 4.787], [0.028, 3.956, 6.089], [1.952, 3.933, 7.461], [1.989, 5.94, 8.813], [-0.019, 5.944, 10.233], [3.95, -0.022, 0.711], [5.961, 0.025, 2.058], [5.946, 1.953, 3.425], [3.953, 1.97, 4.712], [3.948, 0.003, 6.107], [5.96, -0.029, 7.458], [5.952, 1.953, 8.818], [3.921, 1.971, 10.17], [3.928, 3.981, 0.682], [5.962, 3.93, 2.056], [5.951, 5.961, 3.433], [3.922, 5.942, 4.734], [3.926, 3.952, 6.08], [5.961, 3.987, 7.457], [5.925, 5.961, 8.84], [3.974, 5.945, 10.178]]}}, "second_layer": {"material": "Ge", "cell": "four atoms", "unstrained_a_by_Vegards_law_A": 5.65, "mean_strain_in_plane_percent": -0.96, "strain_along_growth_axis_percent": 0.76, "mean_tensile_stress_in_plane_GPa": -1.5, "mean_bond_lengths_A": {"Ge–Ge": 2.437}, "band_gap_eV": {"HSE06": 0.8, "HSE06 with spin–orbit coupling": 0.704}, "HSE06_valleys_above_conduction_edge_eV": {"L": [0.0, 0.0, 0.0, 0.0], "Δ": [0.13, 0.13, 0.3], "Γ": [0.17], "X": [0.34, 0.34, 0.48]}, "r2SCAN_splitting_of_top_two_valence_bands_eV": 0.078, "structure_before_relaxing": {"cell_A": [[3.957, 0.0, 0.0], [0.0, 3.957, 0.0], [0.0, 0.0, 5.701]], "symbols": ["Ge", "Ge", "Ge", "Ge"], "positions_A": [[0.0, 0.0, 0.713], [1.978, 0.0, 2.138], [1.978, 1.978, 3.563], [0.0, 1.978, 4.989]]}, "structure_after_relaxing": {"cell_A": [[3.957, 0.0, 0.0], [0.0, 3.957, 0.0], [0.0, 0.0, 5.693]], "symbols": ["Ge", "Ge", "Ge", "Ge"], "positions_A": [[0.0, -0.0, 0.712], [1.978, 0.0, 2.135], [1.978, 1.978, 3.558], [-0.0, 1.978, 4.981]]}}, "superlattice_before_relaxing": {"cell_A": [[7.914, 0.0, 0.0], [0.0, 7.914, 0.0], [0.0, 0.0, 33.397]], "symbols": ["Si", "Si", "Si", "Si", "Si", "Si", "Si", "Ge", "Si", "Si", "Si", "Si", "Si", "Si", "Ge", "Ge", "Ge", "Si", "Si", "Si", "Ge", "Si", "Ge", "Ge", "Ge", "Ge", "Ge", "Si", "Ge", "Ge", "Si", "Si", "Si", "Si", "Si", "Si", "Si", "Si", "Si", "Si", "Ge", "Si", "Si", "Si", "Ge", "Ge", "Ge", "Si", "Ge", "Ge", "Ge", "Ge", "Ge", "Ge", "Ge", "Ge", "Ge", "Ge", "Ge", "Ge", "Ge", "Ge", "Ge", "Ge", "Ge", "Ge", "Ge", "Ge", "Ge", "Ge", "Ge", "Ge", "Ge", "Ge", "Ge", "Ge", "Ge", "Ge", "Ge", "Ge", "Ge", "Ge", "Ge", "Ge", "Ge", "Ge", "Ge", "Ge", "Ge", "Ge", "Ge", "Ge", "Ge", "Ge", "Ge", "Ge"], "positions_A": [[0.008, 0.004, 0.734], [1.953, 7.907, 2.077], [1.968, 1.974, 3.399], [0.004, 1.97, 4.765], [0.008, 7.912, 6.116], [1.952, 0.024, 7.463], [1.963, 1.974, 8.792], [0.038, 1.972, 10.228], [0.029, 3.955, 0.706], [1.954, 3.964, 2.075], [1.964, 5.94, 3.406], [0.037, 5.941, 4.787], [0.028, 3.956, 6.089], [1.952, 3.933, 7.461], [1.989, 5.94, 8.813], [7.895, 5.944, 10.233], [3.95, 7.892, 0.711], [5.961, 0.025, 2.058], [5.946, 1.953, 3.425], [3.953, 1.97, 4.712], [3.948, 0.003, 6.107], [5.96, 7.885, 7.458], [5.952, 1.953, 8.818], [3.921, 1.971, 10.17], [3.928, 3.981, 0.682], [5.962, 3.93, 2.056], [5.951, 5.961, 3.433], [3.922, 5.942, 4.734], [3.926, 3.952, 6.08], [5.961, 3.987, 7.457], [5.925, 5.961, 8.84], [3.974, 5.945, 10.178], [0.008, 0.004, 11.613], [1.953, 7.907, 12.955], [1.968, 1.974, 14.278], [0.004, 1.97, 15.644], [0.029, 3.955, 11.585], [1.954, 3.964, 12.954], [1.964, 5.94, 14.284], [0.037, 5.941, 15.666], [3.95, 7.892, 11.59], [5.961, 0.025, 12.937], [5.946, 1.953, 14.304], [3.953, 1.97, 15.591], [3.928, 3.981, 11.561], [5.962, 3.93, 12.935], [5.951, 5.961, 14.312], [3.922, 5.942, 15.613], [0.0, 0.0, 17.03], [1.978, 0.0, 18.453], [1.978, 1.978, 19.876], [0.0, 1.978, 21.3], [0.0, 0.0, 22.723], [1.978, 0.0, 24.146], [1.978, 1.978, 25.569], [0.0, 1.978, 26.992], [0.0, 0.0, 28.416], [1.978, 0.0, 29.839], [1.978, 1.978, 31.262], [0.0, 1.978, 32.685], [0.0, 3.957, 17.03], [1.978, 3.957, 18.453], [1.978, 5.935, 19.876], [0.0, 5.935, 21.3], [0.0, 3.957, 22.723], [1.978, 3.957, 24.146], [1.978, 5.935, 25.569], [0.0, 5.935, 26.992], [0.0, 3.957, 28.416], [1.978, 3.957, 29.839], [1.978, 5.935, 31.262], [0.0, 5.935, 32.685], [3.957, 0.0, 17.03], [5.935, 0.0, 18.453], [5.935, 1.978, 19.876], [3.957, 1.978, 21.3], [3.957, 0.0, 22.723], [5.935, 0.0, 24.146], [5.935, 1.978, 25.569], [3.957, 1.978, 26.992], [3.957, 0.0, 28.416], [5.935, 0.0, 29.839], [5.935, 1.978, 31.262], [3.957, 1.978, 32.685], [3.957, 3.957, 17.03], [5.935, 3.957, 18.453], [5.935, 5.935, 19.876], [3.957, 5.935, 21.3], [3.957, 3.957, 22.723], [5.935, 3.957, 24.146], [5.935, 5.935, 25.569], [3.957, 5.935, 26.992], [3.957, 3.957, 28.416], [5.935, 3.957, 29.839], [5.935, 5.935, 31.262], [3.957, 5.935, 32.685]]}, "superlattice_after_relaxing": {"cell_A": [[7.914, 0.0, 0.0], [0.0, 7.914, 0.0], [0.0, 0.0, 33.397]], "symbols": ["Si", "Si", "Si", "Si", "Si", "Si", "Si", "Ge", "Si", "Si", "Si", "Si", "Si", "Si", "Ge", "Ge", "Ge", "Si", "Si", "Si", "Ge", "Si", "Ge", "Ge", "Ge", "Ge", "Ge", "Si", "Ge", "Ge", "Si", "Si", "Si", "Si", "Si", "Si", "Si", "Si", "Si", "Si", "Ge", "Si", "Si", "Si", "Ge", "Ge", "Ge", "Si", "Ge", "Ge", "Ge", "Ge", "Ge", "Ge", "Ge", "Ge", "Ge", "Ge", "Ge", "Ge", "Ge", "Ge", "Ge", "Ge", "Ge", "Ge", "Ge", "Ge", "Ge", "Ge", "Ge", "Ge", "Ge", "Ge", "Ge", "Ge", "Ge", "Ge", "Ge", "Ge", "Ge", "Ge", "Ge", "Ge", "Ge", "Ge", "Ge", "Ge", "Ge", "Ge", "Ge", "Ge", "Ge", "Ge", "Ge", "Ge"], "positions_A": [[0.003, 0.006, 0.71], [1.943, 7.917, 2.066], [1.962, 1.972, 3.404], [0.003, 1.97, 4.771], [0.008, 7.91, 6.117], [1.952, 0.024, 7.463], [1.961, 1.974, 8.792], [0.04, 1.971, 10.234], [0.03, 3.952, 0.69], [1.943, 3.954, 2.075], [1.96, 5.942, 3.394], [0.039, 5.942, 4.786], [0.029, 3.958, 6.089], [1.953, 3.932, 7.461], [1.989, 5.94, 8.814], [7.895, 5.945, 10.24], [3.954, 7.917, 0.724], [5.971, 0.024, 2.056], [5.952, 1.952, 3.424], [3.954, 1.969, 4.708], [3.947, 0.003, 6.105], [5.959, 7.884, 7.458], [5.953, 1.952, 8.82], [3.919, 1.97, 10.171], [3.926, 3.954, 0.703], [5.972, 3.931, 2.055], [5.953, 5.962, 3.433], [3.919, 5.943, 4.727], [3.925, 3.952, 6.075], [5.961, 3.988, 7.457], [5.926, 5.962, 8.842], [3.974, 5.946, 10.179], [0.009, 0.004, 11.624], [1.957, 7.905, 12.971], [1.977, 1.979, 14.286], [0.006, 1.974, 15.624], [0.029, 3.956, 11.594], [1.957, 3.967, 12.96], [1.972, 5.935, 14.305], [0.028, 5.939, 15.658], [3.948, 7.891, 11.594], [5.957, 0.026, 12.942], [5.936, 1.953, 14.313], [3.951, 1.974, 15.616], [3.928, 3.982, 11.562], [5.958, 3.929, 12.94], [5.943, 5.962, 14.316], [3.93, 5.939, 15.641], [0.01, 0.007, 17.013], [1.982, 0.007, 18.447], [1.98, 1.98, 19.871], [-0.002, 1.979, 21.29], [-0.001, -0.001, 22.715], [1.979, -0.0, 24.142], [1.98, 1.979, 25.57], [-0.001, 1.979, 26.994], [-0.002, -0.001, 28.417], [1.974, -0.001, 29.841], [1.97, 1.973, 31.266], [0.01, 1.976, 32.717], [0.005, 3.95, 17.005], [1.982, 3.95, 18.437], [1.98, 5.933, 19.86], [-0.0, 5.935, 21.287], [-0.001, 3.958, 22.716], [1.979, 3.957, 24.142], [1.98, 5.935, 25.569], [-0.001, 5.935, 26.993], [0.0, 3.958, 28.42], [1.975, 3.958, 29.85], [1.968, 5.941, 31.273], [0.004, 5.939, 32.728], [3.947, 0.004, 17.004], [5.933, 0.001, 18.428], [5.934, 1.979, 19.859], [3.959, 1.979, 21.291], [3.958, -0.001, 22.716], [5.935, -0.001, 24.143], [5.935, 1.979, 25.569], [3.958, 1.979, 26.998], [3.959, -0.001, 28.425], [5.94, 0.001, 29.853], [5.944, 1.979, 31.283], [3.948, 1.974, 32.681], [3.953, 3.952, 16.996], [5.933, 3.956, 18.427], [5.935, 5.935, 19.857], [3.958, 5.935, 21.288], [3.959, 3.958, 22.717], [5.935, 3.958, 24.143], [5.935, 5.935, 25.569], [3.959, 5.935, 26.997], [3.958, 3.958, 28.427], [5.94, 3.957, 29.853], [5.947, 5.936, 31.282], [3.954, 5.941, 32.687]]}, "run_times": ["r²SCAN+rVV10 relaxation of a strained layer in VASP, 2 runs (4 to 32 atoms): 183 to 1,139 s each on 16 vCPUs (AMD EPYC, Intel Xeon).", "r²SCAN and HSE06 levels of a strained layer in VASP, 2 runs (4 to 32 atoms): 183 to 984 s each on 16 vCPUs (Intel Xeon).", "r²SCAN levels of a strained layer, without and with spin–orbit coupling, in VASP, 2 runs (4 to 32 atoms): 90 to 597 s each on 16 vCPUs (AMD EPYC).", "r²SCAN relaxation of the superlattice in VASP (96 atoms): 4,387 s on 60 vCPUs (AMD EPYC)."]}